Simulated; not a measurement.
{"solid": "V4Al23", "about": "A crystal that was calculated as a possible film or rival in conductors' atomic layer deposition. It may be unstable, or no solid at these temperatures. It was relaxed from a database's structure, with no shaking. No other forms were searched, so this needn't be the lowest or the usual one.", "method": "Plane-wave PAW DFT, with no Hubbard U or spin–orbit coupling. rev-vdW-DF2 made the structures, and the other functionals are single points on those. Each energy had a search for lower electronic states, and is extrapolated to no smearing. optB88-vdW is close kin to rev-vdW-DF2, so their agreement shows little, and RPBE has no dispersion, which leaves layered and molecular crystals strained or unbound. Every functional's thermal terms come from rev-vdW-DF2's harmonic phonons (by phonopy), at a fixed volume, with no electronic, magnetic or configurational entropy. Melting, sublimation and other changes of phase are ignored.", "lab_check": "Against 26 measured enthalpies of formation of silicides and aluminides, the mean absolute error was 0.032 eV an atom (5.9% of the mean size) in rev-vdW-DF2, 0.046 (8.6%) in r²SCAN+rVV10, 0.049 (9.1%) in optB88-vdW and 0.026 (4.8%) in RPBE. In rev-vdW-DF2, 226 differences between them of over 0.1 eV an atom (0.29 on average) were 15% off, and 100% had the right sign. So rev-vdW-DF2 met our pass mark (0.07 eV an atom and 15%, with differences under 50% off and 85% right in sign). Other solids weren't checked.", "formation_in_eV_an_atom": {"from": "solid V and solid Al", "static_energy": {"rev-vdW-DF2": -0.171, "r²SCAN+rVV10": -0.179, "optB88-vdW": -0.181, "RPBE": -0.166}, "agreement_on_that": "The methods agree on the sign, and range over 0.01 eV an atom, or 9% of their mean.", "enthalpy_at_298_K": {"rev-vdW-DF2": -0.168, "r²SCAN+rVV10": -0.176, "optB88-vdW": -0.178, "RPBE": -0.164}, "free_energy_at_200_°C": {"rev-vdW-DF2": -0.15, "r²SCAN+rVV10": -0.158, "optB88-vdW": -0.16, "RPBE": -0.146}, "free_energy_at_300_°C": {"rev-vdW-DF2": -0.146, "r²SCAN+rVV10": -0.154, "optB88-vdW": -0.156, "RPBE": -0.142}, "free_energy_at_400_°C": {"rev-vdW-DF2": -0.142, "r²SCAN+rVV10": -0.15, "optB88-vdW": -0.152, "RPBE": -0.138}}, "in_rev-vdW-DF2": {"space_group": "P6_3/mmc (194)", "volume_in_Å³_an_atom": 16.03, "shortest_distances_in_Å": {"Al–Al": 2.728, "Al–V": 2.524, "V–V": 2.639}, "structure": {"cell": {"a_Å": 7.668, "b_Å": 7.668, "c_Å": 17.001, "alpha": 90.0, "beta": 90.0, "gamma": 120.0}, "fractional_positions": "Al 0.3333 0.6667 0.6161; Al 0.6667 0.3333 0.1161; Al 0.6667 0.3333 0.3839; Al 0.3333 0.6667 0.8839; Al 0.1260 0.2520 0.2500; Al 0.8740 0.1260 0.7500; Al 0.2520 0.1260 0.7500; Al 0.7480 0.8740 0.2500; Al 0.1260 0.8740 0.2500; Al 0.8740 0.7480 0.7500; Al 0.2107 0.4213 0.0295; Al 0.7893 0.2107 0.5295; Al 0.4213 0.2107 0.5295; Al 0.5787 0.7893 0.0295; Al 0.2107 0.7893 0.0295; Al 0.7893 0.5787 0.9705; Al 0.7893 0.2107 0.9705; Al 0.7893 0.5787 0.5295; Al 0.4213 0.2107 0.9705; Al 0.5787 0.7893 0.4705; Al 0.2107 0.4213 0.4705; Al 0.2107 0.7893 0.4705; Al 0.1254 0.2508 0.6165; Al 0.8746 0.1254 0.1165; Al 0.2508 0.1254 0.1165; Al 0.7492 0.8746 0.6165; Al 0.1254 0.8746 0.6165; Al 0.8746 0.7492 0.3835; Al 0.8746 0.1254 0.3835; Al 0.8746 0.7492 0.1165; Al 0.2508 0.1254 0.3835; Al 0.7492 0.8746 0.8835; Al 0.1254 0.2508 0.8835; Al 0.1254 0.8746 0.8835; Al 0.4590 0.9180 0.1664; Al 0.5410 0.4590 0.6664; Al 0.9180 0.4590 0.6664; Al 0.0820 0.5410 0.1664; Al 0.4590 0.5410 0.1664; Al 0.5410 0.0820 0.8336; Al 0.5410 0.4590 0.8336; Al 0.5410 0.0820 0.6664; Al 0.9180 0.4590 0.8336; Al 0.0820 0.5410 0.3336; Al 0.4590 0.9180 0.3336; Al 0.4590 0.5410 0.3336; V 0.0000 0.0000 0.0000; V 0.0000 0.0000 0.5000; V 0.7814 0.5628 0.2500; V 0.2186 0.7814 0.7500; V 0.5628 0.7814 0.7500; V 0.4372 0.2186 0.2500; V 0.7814 0.2186 0.2500; V 0.2186 0.4372 0.7500"}, "phonons": {"atoms_in_the_supercell": 162, "highest_in_cm⁻¹_with_no_LO–TO_splitting": 411, "zero_point_energy_in_eV_an_atom": 0.044, "entropy_at_298_K_in_J/K_a_mole_of_formula_units": 671.1}}, "run_times": ["rev-vdW-DF2 relaxation of a crystal (54 atoms): 17 s on 16 vCPUs (AMD EPYC).", "rev-vdW-DF2 single point, with a search for lower electronic states (54 atoms): 93 s on 16 vCPUs (AMD EPYC).", "r²SCAN+rVV10 single point, with a search for lower electronic states (54 atoms): 109 s on 16 vCPUs (AMD EPYC).", "optB88-vdW single point, with a search for lower electronic states (54 atoms): 111 s on 16 vCPUs (Intel Xeon).", "RPBE single point, with a search for lower electronic states (54 atoms): 71 s on 16 vCPUs (Intel Xeon).", "rev-vdW-DF2 forces for phonopy's finite displacements, in the DFT code (162 atoms): 567 s on 16 vCPUs (AMD EPYC)."]}